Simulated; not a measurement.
{"property": "hyperfine couplings of a paramagnetic defect, as ESR and ENDOR would see them", "host": "monoclinic HfO₂", "formula": "HfO2", "defect": "Nb on a site of Hf next to Y on a site of Hf", "symbol": "Nb_Hf–Y_Hf", "charge": 1, "spin_S": "1/2", "method": "Every coupling is calculated by DFT, and not measured, in the plane-wave PAW program VASP 6.6.1 (a patched build), with the tensors as in Szász, Hornos, Marsman and Gali (Phys. Rev. B 88, 075202). Each is under its method's name: the screened hybrid HSE06; DD-PBE0, an unscreened hybrid with a share of 1/ε∞ = 0.22 of exact exchange (with ε∞ from r²SCAN in our DFT code); the meta-GGA r²SCAN; or the GGA PBEsol. With less exact exchange a trapped carrier tends to spread further. The cell has 144 sites, on r²SCAN's lattice from our DFT code, with the Γ point alone, a cutoff of 400 eV and the PAW files Hf_sv, Nb_sv, O and Y_sv. The starting structure and the spin came from an earlier search over sites, shapes and spins, in r²SCAN and HSE06 in our DFT code. HSE06 relaxed it at that spin, aiming at forces under 0.05 eV/Å. Each method was then made self-consistent at that one structure and spin, from HSE06's orbitals. The contact term includes VASP's perturbative term for the core's polarisation at Nb and O, which VASP finds with a GGA's potential in every method. It leaves out the frozen core's polarisation at Hf and Y. No quadrupole coupling is given for Hf, as the field gradient there depends too much on the PAW file or on spin–orbit coupling. The calculation is scalar-relativistic, with no spin–orbit coupling, and so has no g shift and no orbital term. It has no vibrations either. Nuclear spins, moments and abundances are from EasySpin's table, after Stone (IAEA INDC(NDS)-0658 and 0650).", "lab_check": "For nuclei other than transition-metal guests' own, the method passed its check against 73 measured couplings of 45 centres: HSE06's median error in a coupling's size was 7%, with 65 within 30%. DD-PBE0's was 7%, r²SCAN's 10% and PBEsol's 19%. HSE06's median error in 16 measured quadrupole couplings' sizes was 8%, and 58 of 71 centres had the point group of their source's model. Signs weren't checked, and many of the measured values were read from abstracts or from others' tables. Another 8 measured centres have no finished calculation.", "known_error": "In tests in HSE06 on a few centres, the largest coupling of the atom with the most spin changed by up to 7% in a cell twice as large (5 centres, in SiC, AlN, Si₃N₄ and HfO₂), by up to 3% with a higher cutoff and finer grids (9 centres), and by under 1% when relaxed further (10). In the first two of those tests, weaker couplings changed by up to 11% and 6%. All of those were at the Γ point. For five more centres in smaller cells of InGaZnO₄, In₂O₃ and ZnO, three of them at a mean-value point, the higher cutoff and finer grids changed none by over 4%. In narrower gaps the spin reaches further, and the errors are larger: for Se⁺ in Si, in PBEsol, 512 sites on a mesh changed the nearest Si's coupling by about 20%, and a weaker one by over a factor of two. Each PAW file was tested on a few small radicals or free ions, against all-electron X2C in PySCF in the same functional, with the coupling's operator by our own code. Each isotope below has VASP's error in a for the worst test with s-like spin, and for the worst with pure p or d spin, whose a comes from polarisation alone, where there was such a test. Those errors are percentages of the all-electron HSE06 value, and a positive one lies on the side away from zero. With p or d spin, much of r²SCAN's and PBEsol's difference from HSE06 in a is this error in the core's treatment, so b and the atoms' spins compare the functionals more fairly. The field gradients weren't tested in that way. Quadrupole couplings of B, Zn, Ga, Ge and In may be somewhat off. Searching 61 defects again, with three times the random moves, found a lower state at 7 of their 183 stable charges (4%).", "definitions": "Couplings are for H = S·A·I, with the state's whole spin S, and include the sign of the isotope's magnetic moment. The isotropic part a is the contact term. The axial part b is half of the dipolar principal value of largest size, so an axial tensor has a + 2b along its axis and a − b across it. At g = 2, 28.0 MHz splits a line by 1 mT. Vzz is the electric field gradient's principal value of largest size, and η is |Vxx − Vyy|/|Vzz|. In the methods other than HSE06, b and Vzz are from the principal values whose axes lie nearest to HSE06's. An atom's spin is the net spin, in electrons, of all the space that is nearer to it than to any other atom, so a vacancy's is shared among its neighbours. The parts by angular momentum are those within its PAW sphere, which misses much of a diffuse orbital and can take in some of a neighbour's. Places are in Å from the defect's middle. They and the axes are in the Cartesian frame of the primitive cell below. A small v is a vacancy.", "structure_in_HSE06": {"in_words": "One Nb lies on a 7-fold site of Hf, with 7 O at 1.88 to 2.24 Å. One Y lies on a 7-fold site of Hf, with 7 O at 2.16 to 2.37 Å. Those two atoms are 3.96 Å apart.", "atoms_as_element_x_y_z_spin": ["Nb 1.43 1.35 -0.20 0.00", "Y -1.43 -1.35 0.20 0.00", "O -0.14 0.35 -0.44 0.02", "O 0.33 2.79 0.46 0.00", "O 0.75 1.95 -2.05 0.00", "O 2.97 2.40 -1.13 0.00", "O 2.07 -0.11 1.16 0.01", "O 0.41 -2.41 0.59 0.00", "O 2.56 2.33 1.41 0.00", "O -2.17 -2.84 -1.25 0.00", "O 2.51 -0.21 -1.39 0.00", "O -2.58 -2.87 1.48 0.00", "O -3.02 -0.11 1.31 0.01", "O -2.57 -0.19 -1.44 0.00", "O -0.59 -0.56 2.26 0.80"]}, "spin_on_all_atoms_by_element": {"HSE06": {"Hf": -0.03, "Nb": 0.0, "O": 1.04, "Y": 0.0}, "DD-PBE0": {"Hf": -0.03, "Nb": 0.0, "O": 1.04, "Y": 0.0}, "r²SCAN": {"Hf": -0.05, "Nb": 0.0, "O": 1.05, "Y": -0.01}, "PBEsol": {"Hf": -0.04, "Nb": 0.0, "O": 1.05, "Y": 0.0}}, "isotopes": {"⁸⁹Y": {"I": "1/2", "γ/2π_MHz/T": -2.095, "natural_abundance_percent": 100.0, "tests_on_radicals": {"with pure d spin": "none", "with s-like spin": {"all_electron_a_in_HSE06_MHz": -782, "VASP's_error_percent": {"HSE06": 3, "r²SCAN": 4, "PBEsol": 3}}, "VASP's_error_in_b_in_HSE06_percent": 8}}, "⁹³Nb": {"I": "9/2", "γ/2π_MHz/T": 10.452, "Q_barn": -0.32, "natural_abundance_percent": 100.0, "tests_on_radicals": {"with pure d spin": {"all_electron_a_in_HSE06_MHz": -672, "VASP's_error_percent": {"HSE06": -18, "r²SCAN": -32, "PBEsol": -20}}}}, "¹⁷O": {"I": "5/2", "γ/2π_MHz/T": -5.774, "Q_barn": -0.0256, "natural_abundance_percent": 0.038, "tests_on_radicals": {"with s-like spin": {"all_electron_a_in_HSE06_MHz": -275, "VASP's_error_percent": {"HSE06": 3, "r²SCAN": 15, "PBEsol": 6}}, "with pure p spin": {"all_electron_a_in_HSE06_MHz": -58.8, "VASP's_error_percent": {"HSE06": 5, "r²SCAN": 69, "PBEsol": 19}}, "VASP's_error_in_b_in_HSE06_percent": 2}}, "¹⁷⁷Hf": {"I": "7/2", "γ/2π_MHz/T": 1.728, "Q_barn": 3.37, "natural_abundance_percent": 18.6, "tests_on_radicals": {"with pure d spin": "none", "with s-like spin": {"all_electron_a_in_HSE06_MHz": 511, "VASP's_error_percent": {"HSE06": 10, "r²SCAN": 10, "PBEsol": 12}}, "VASP's_error_in_b_in_HSE06_percent": -7}}}, "about_the_shells": "No symmetry was imposed on the runs. The approximate point group has those of the crystal's operations that keep the nearby atoms within 0.07 Å (0.2 Å in a flexible network, if its bonds match), and the main spins and their couplings within 15%, in HSE06 or on a mesh if one was run. Spins and tensors are averaged over it, since the supercell and its k-point often have less symmetry than the defect. Where they split like nuclei by more than that, the group found is too low. A shell is the nuclei of one element that lie about as far from the defect's middle and whose principal values match within about 5% of the largest, by symmetry or by chance. Its values are their mean, and its place, neighbours and axis are those of one of them. Only the defect's own atoms, those with the most spin and the most strongly coupled are given, and none that lies nearly as close to the defect's image in the next cell. The values are for one frozen structure, whose spin can be gathered on fewer atoms than ESR finds. A real centre that hops or tunnels between like distortions shows their average, and one on another of the host's sites may differ.", "approximate_point_group": "C1", "shells": [{"nucleus": "⁸⁹Y", "count": 1, "role": "the defect's own", "place_Å": "-1.43 -1.35 0.20", "from_the_nearest_atom_with_the_most_spin_Å": 2.37, "neighbours": "7 O at 2.16 to 2.37 Å", "spin_on_each_atom": {"HSE06": -0.004, "DD-PBE0": -0.004, "r²SCAN": -0.005, "PBEsol": -0.004}, "spin_in_its_sphere_in_HSE06": {"s": -0.001, "p": -0.003, "d": -0.006}, "isotropic_a_MHz": {"HSE06": 2.88, "DD-PBE0": 2.77, "r²SCAN": 2.9, "PBEsol": 2.13}, "axial_b_MHz": {"HSE06": -0.16, "DD-PBE0": -0.16, "r²SCAN": -0.09, "PBEsol": -0.04}, "principal_values_in_HSE06_MHz": [3.16, 2.93, 2.56], "axis_of_b_in_HSE06": "0.37 -0.30 0.88"}, {"nucleus": "⁹³Nb", "count": 1, "role": "the defect's own", "place_Å": "1.43 1.35 -0.20", "from_the_nearest_atom_with_the_most_spin_Å": 3.71, "neighbours": "7 O at 1.88 to 2.24 Å", "spin_on_each_atom": {"HSE06": -0.001, "DD-PBE0": -0.002, "r²SCAN": -0.002, "PBEsol": -0.003}, "spin_in_its_sphere_in_HSE06": {"d": -0.001}, "isotropic_a_MHz": {"HSE06": -1.59, "DD-PBE0": -1.59, "r²SCAN": -2.07, "PBEsol": -3.04}, "core's_part_of_a_in_HSE06_MHz": 0.07, "axial_b_MHz": {"HSE06": 0.36, "DD-PBE0": 0.35, "r²SCAN": 0.27, "PBEsol": 0.19}, "principal_values_in_HSE06_MHz": [-2.1, -1.81, -0.87], "axis_of_b_in_HSE06": "-0.57 -0.40 0.72", "quadrupole_coupling_eQVzz/h_MHz": {"HSE06": -67.6, "DD-PBE0": -67.4, "r²SCAN": -66.1, "PBEsol": -66.0}, "η_in_HSE06": 0.99}, {"nucleus": "¹⁷O", "count": 1, "role": "the one with the most spin in HSE06", "place_Å": "-0.59 -0.56 2.26", "neighbours": "2 Hf at 2.14 to 2.16 Å and 1 Y at 2.37 Å", "spin_on_each_atom": {"HSE06": 0.802, "DD-PBE0": 0.78, "r²SCAN": 0.65, "PBEsol": 0.467}, "spin_in_its_sphere_in_HSE06": {"s": 0.011, "p": 0.64}, "isotropic_a_MHz": {"HSE06": -44.1, "DD-PBE0": -41.2, "r²SCAN": -76.8, "PBEsol": -16.9}, "core's_part_of_a_in_HSE06_MHz": 101, "axial_b_MHz": {"HSE06": -119, "DD-PBE0": -116, "r²SCAN": -97.9, "PBEsol": -68.0}, "principal_values_in_HSE06_MHz": [-282, 75.2, 74.7], "axis_of_b_in_HSE06": "0.54 0.77 -0.33", "quadrupole_coupling_eQVzz/h_MHz": {"HSE06": -14.3, "DD-PBE0": -14.0, "r²SCAN": -11.5, "PBEsol": -7.62}, "η_in_HSE06": 0.29}, {"nucleus": "¹⁷O", "count": 1, "place_Å": "-0.15 1.89 3.06", "from_the_nearest_atom_with_the_most_spin_Å": 2.62, "neighbours": "3 Hf at 2.06 to 2.17 Å", "spin_on_each_atom": {"HSE06": 0.089, "DD-PBE0": 0.096, "r²SCAN": 0.114, "PBEsol": 0.112}, "spin_in_its_sphere_in_HSE06": {"s": 0.003, "p": 0.079}, "isotropic_a_MHz": {"HSE06": -15.4, "DD-PBE0": -15.1, "r²SCAN": -20.2, "PBEsol": -9.18}, "core's_part_of_a_in_HSE06_MHz": 12.9, "axial_b_MHz": {"HSE06": -15.2, "DD-PBE0": -16.3, "r²SCAN": -18.8, "PBEsol": -17.3}, "principal_values_in_HSE06_MHz": [-45.8, -0.24, -0.12], "axis_of_b_in_HSE06": "-0.17 0.84 0.51", "quadrupole_coupling_eQVzz/h_MHz": {"HSE06": -1.33, "DD-PBE0": -1.45, "r²SCAN": -1.71, "PBEsol": -1.5}, "η_in_HSE06": 0.81}, {"nucleus": "¹⁷O", "count": 1, "place_Å": "-0.19 -3.12 3.15", "from_the_nearest_atom_with_the_most_spin_Å": 2.74, "neighbours": "3 Hf at 2.03 to 2.16 Å", "spin_on_each_atom": {"HSE06": 0.06, "DD-PBE0": 0.064, "r²SCAN": 0.082, "PBEsol": 0.086}, "spin_in_its_sphere_in_HSE06": {"s": 0.002, "p": 0.054}, "isotropic_a_MHz": {"HSE06": -10.4, "DD-PBE0": -10.0, "r²SCAN": -14.1, "PBEsol": -6.18}, "core's_part_of_a_in_HSE06_MHz": 8.8, "axial_b_MHz": {"HSE06": -10.5, "DD-PBE0": -11.1, "r²SCAN": -13.6, "PBEsol": -13.4}, "principal_values_in_HSE06_MHz": [-31.3, 0.29, -0.08], "axis_of_b_in_HSE06": "-0.43 0.90 -0.02", "quadrupole_coupling_eQVzz/h_MHz": {"HSE06": -1.34, "DD-PBE0": -1.36, "r²SCAN": -1.44, "PBEsol": -1.28}, "η_in_HSE06": 0.83}, {"nucleus": "¹⁷⁷Hf", "count": 1, "place_Å": "1.16 -1.79 2.43", "from_the_nearest_atom_with_the_most_spin_Å": 2.14, "neighbours": "7 O at 2.03 to 2.29 Å", "spin_on_each_atom": {"HSE06": -0.014, "DD-PBE0": -0.014, "r²SCAN": -0.014, "PBEsol": -0.01}, "spin_in_its_sphere_in_HSE06": {"s": -0.001, "p": -0.001, "d": -0.014}, "isotropic_a_MHz": {"HSE06": -17.9, "DD-PBE0": -17.4, "r²SCAN": -16.7, "PBEsol": -12.3}, "axial_b_MHz": {"HSE06": -0.8, "DD-PBE0": -0.77, "r²SCAN": -0.68, "PBEsol": -0.41}, "principal_values_in_HSE06_MHz": [-19.5, -17.6, -16.6], "axis_of_b_in_HSE06": "0.82 -0.57 -0.10"}, {"nucleus": "¹⁷⁷Hf", "count": 1, "place_Å": "-1.98 0.96 2.90", "from_the_nearest_atom_with_the_most_spin_Å": 2.16, "neighbours": "7 O at 2.06 to 2.18 Å", "spin_on_each_atom": {"HSE06": -0.014, "DD-PBE0": -0.014, "r²SCAN": -0.015, "PBEsol": -0.011}, "spin_in_its_sphere_in_HSE06": {"s": -0.001, "p": -0.001, "d": -0.014}, "isotropic_a_MHz": {"HSE06": -17.3, "DD-PBE0": -16.9, "r²SCAN": -16.4, "PBEsol": -12.0}, "axial_b_MHz": {"HSE06": -0.7, "DD-PBE0": -0.66, "r²SCAN": -0.53, "PBEsol": -0.29}, "principal_values_in_HSE06_MHz": [-18.7, -17.3, -16.0]}, {"nucleus": "¹⁷O", "count": 1, "place_Å": "-0.14 0.35 -0.44", "from_the_nearest_atom_with_the_most_spin_Å": 2.88, "neighbours": "1 Nb at 1.88 Å, 1 Hf at 2.20 Å and 1 Y at 2.23 Å", "spin_on_each_atom": {"HSE06": 0.017, "DD-PBE0": 0.018, "r²SCAN": 0.026, "PBEsol": 0.029}, "spin_in_its_sphere_in_HSE06": {"s": 0.001, "p": 0.016}, "isotropic_a_MHz": {"HSE06": -3.73, "DD-PBE0": -3.59, "r²SCAN": -4.99, "PBEsol": -2.58}, "core's_part_of_a_in_HSE06_MHz": 2.65, "axial_b_MHz": {"HSE06": -3.29, "DD-PBE0": -3.45, "r²SCAN": -4.54, "PBEsol": -4.75}, "principal_values_in_HSE06_MHz": [-10.3, -0.58, -0.3], "axis_of_b_in_HSE06": "-0.30 0.03 0.95", "quadrupole_coupling_eQVzz/h_MHz": {"HSE06": -0.82, "DD-PBE0": -0.78, "r²SCAN": -0.65, "PBEsol": -0.42}, "η_in_HSE06": 0.73}], "agreement_between_methods": {"about": "Each is against HSE06. The overlap is 1 − Σ|s − s′|/Σ(|s| + |s′|) over all atoms, and is 1 where their spins are the same. The counts and the mean are over the shells above that have a principal value of 5 MHz or more in HSE06, and the mean is of the changes' sizes, in the principal value whose axis lies nearest to that of HSE06's largest. DD-PBE0 has nearly HSE06's share of exact exchange in this host, so their agreement is little test.", "DD-PBE0": {"overlap_of_the_atoms'_spins": 0.98, "shells_with_the_same_sign_of_a": "6 of 6", "same_strongest_shell": true, "mean_change_in_the_largest_principal_value_percent": 3}, "r²SCAN": {"overlap_of_the_atoms'_spins": 0.85, "shells_with_the_same_sign_of_a": "6 of 6", "same_strongest_shell": true, "mean_change_in_the_largest_principal_value_percent": 19}, "PBEsol": {"overlap_of_the_atoms'_spins": 0.67, "shells_with_the_same_sign_of_a": "6 of 6", "same_strongest_shell": true, "mean_change_in_the_largest_principal_value_percent": 23}}, "host_crystal": {"space_group": "P2_1/c", "primitive_cell_Å": ["5.1136 0.0000 -0.0068", "0.0000 5.1816 0.0000", "-0.8647 0.0000 5.2237"], "supercell_matrix": [[-1, 2, -1], [1, 2, 1], [2, -1, -1]], "nearest_image_Å": 12.4}, "run_times": ["a rough start in PBEsol or PBEsol+U, an HSE06 relaxation, and the couplings in HSE06 and then in the three other methods, in VASP (144 atoms): 5,953 s on 16 vCPUs (AMD EPYC)."]}